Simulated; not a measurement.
{"formula": "Mg3VIr4", "space_group": "P4/mmm", "property": "relaxed structure and formation energy", "method": {"name": "r²SCAN", "program": "our DFT code", "known_error": "On magnetic metals in our tests, it missed measured formation enthalpies by 0.08 eV per atom and volumes by 2% on average. Its competing phases and elements may have used any of our builds. Put on one zero, their energies agreed within 0.13 meV per atom in nine of ten, but about one magnetic run in fifty ended in another state."}, "notes": ["A learned potential took the relaxation's first steps, and DFT finished it. No distortion of lower symmetry was looked for, except any that an order of spins or orbitals brings, so the crystal may be unstable against one.", "The values with spin–orbit coupling rest on a further run, with no atom moved and the spins started along c. All the others leave it out. In our tests on six compounds, our DFT code and VASP differed by 0.01 eV per atom on average in the coupling's effect on the formation energy.", "The hull is built from a list of measured and predicted phases of these elements, in the same method. Most of those were relaxed by a learned potential and then loosely by DFT, which in a few left the potential's cell as it was.", "In our tests the cohesive energies of 22 transition metals missed by 0.4 eV per atom on average, and a compound carries its elements' errors in proportion.", "The states at the Fermi level are averaged over about 0.1 eV.", "A label such as Mg1 counts that element's sites, in the structure's order.", "The formation energy is relative to hcp Mg, bcc V and fcc Ir.", "r²SCAN can give a metal moments that are too large, or that the real one lacks, and can choose the wrong order."], "caution": "Some of these results are doubtful; see the notes after them.", "values": {"formation_energy_eV_per_atom": -0.429, "energy_above_hull_meV_per_atom": 74, "cohesive_energy_eV_per_atom": 5.22, "band_gap_eV": 0.0, "states_at_fermi_level_per_eV_per_atom": 0.54, "unenhanced_sommerfeld_coefficient_mJ_per_K2_per_mol_of_atoms": 1.28, "density_g_per_cm3": 12.83, "volume_Å3_per_atom": 14.45, "magnetic_order": "antiferromagnetic", "kind_of_order_is_decided_in_this_method": false, "net_moment_μB_per_formula_unit": 0.0, "formation_energy_with_spin_orbit_eV_per_atom": -0.411, "band_gap_with_spin_orbit_eV": 0.0, "states_at_fermi_level_with_spin_orbit_per_eV_per_atom": 0.57, "dimensions_of_bonding": 3, "is_polar": false, "nearest_neighbours_Å": {"V–Ir": 2.59, "Mg–Ir": 2.64}, "neighbours": {"Mg1": "8 Ir at 2.65 Å and 6 Mg (4 at 3.04 and 2 at 3.08 Å)", "Mg2": "8 Ir (4 at 2.64 and 4 at 2.75 Å) and 5 Mg (4 at 3.04 and 1 at 3.08 Å)", "V": "8 Ir at 2.59 Å and 4 V at 3.04 Å", "Ir1": "8 Mg (4 at 2.64 and 4 at 2.65 Å) and 5 Ir (4 at 3.04 and 1 at 3.10 Å)", "Ir2": "4 V at 2.59 Å, 4 Mg at 2.75 Å and 5 Ir (1 at 2.90 and 4 at 3.04 Å)"}, "shortest_distances_of_other_pairs_Å": {"Mg–V": 3.16}, "lowest_mixture_of_other_formulas": [{"formula": "Mg2VIr3", "space_group": "Cmmm", "share_of_atoms": 0.75, "formation_energy_eV_per_atom": -0.529, "structure_is_by_analogy": true}, {"formula": "MgIr", "space_group": "Cmce", "share_of_atoms": 0.25, "formation_energy_eV_per_atom": -0.401, "structure_is_from": "the Materials Project"}], "energy_above_that_mixture_meV_per_atom": 68}, "structure": {"cell": {"a": 3.045, "c": 12.469}, "sites": [["Mg", "1a", 0, 0, 0], ["Mg", "2g", 0, 0, 0.2467], ["V", "1b", 0, 0, 0.5], ["Ir", "2h", 0.5, 0.5, 0.1243], ["Ir", "2h", 0.5, 0.5, 0.3839]], "relaxed_in": "r²SCAN", "before_relaxation": {"source": "a calculated one from the Alexandria database", "space_group": "P4/mmm", "cell": {"a": 3.076, "c": 12.534}, "sites": [["Mg", "1a", 0, 0, 0], ["Mg", "2g", 0, 0, 0.2463], ["V", "1b", 0, 0, 0.5], ["Ir", "2h", 0.5, 0.5, 0.1253], ["Ir", "2h", 0.5, 0.5, 0.3833]]}}, "notes_on_the_results": {"notes": ["The crystal lies 74 meV per atom above another structure of this formula, one built by analogy with a form of UMg₃Ir₄, in space group P4/mmm too but with its atoms arranged differently. That structure has a formation energy of −0.503 eV per atom and 14.3 Å³ per atom, and is listed with 8 atoms in its primitive cell. On its own mesh of k-points, that structure's gap is zero in r²SCAN.", "The magnetic order is undecided, since the lowest states are too close to rank with confidence."]}, "run_times": {"relaxation_and_ground_state": ["The learned potential PET-OMat, first guess at the structure, which DFT may not use (8 atoms): 12 s on 4 vCPUs (Intel Xeon).", "Our DFT code, r²SCAN single point, 9 runs: from 9 s (8 atoms, 392 k-points, light settings) to 62 s (16 atoms, 196 k-points, spin-polarised, light settings) on 4 vCPUs (Intel Xeon), summing to 5.0 min.", "Our DFT code, r²SCAN single point, 5 runs (spin-polarised): from 18 s (16 atoms, 392 k-points) to 93 s (32 atoms, 128 k-points, light settings) on 16 vCPUs (Intel Xeon), summing to 3.5 min.", "Our DFT code, r²SCAN relaxation (8 atoms, 324 k-points, spin-polarised, 5 steps): 19 s on 16 vCPUs (Intel Xeon).", "Our DFT code, r²SCAN single point, 2 runs (16 atoms, spin-polarised, light settings): 71 s (200 k-points) and 87 s (196 k-points) on 4 vCPUs (Intel Xeon).", "Our DFT code, r²SCAN single point (32 atoms, 128 k-points, spin-polarised, light settings): 2.6 min on 16 vCPUs (Intel Xeon).", "Our DFT code, r²SCAN single point with band energies (16 atoms, 392 k-points, bands at 120 k-points, spin-polarised): 46 s on 16 vCPUs (Intel Xeon).", "Our DFT code, r²SCAN single point with density of states (16 atoms, 98 k-points, 784-point k-mesh for the density of states, spin-polarised): 29 s on 16 vCPUs (Intel Xeon).", "Our DFT code, r²SCAN+SOC single point with density of states (16 atoms, 98 k-points, 784-point k-mesh for the density of states): 69 s on 16 vCPUs (Intel Xeon).", "Together these used 2.9 vCPU-hours."]}}